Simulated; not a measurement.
{"formula": "MgGa3", "space_group": "I4/mmm", "property": "Bader charges", "method": {"name": "r²SCAN, with Bader's analysis of the density", "program": "our DFT code", "known_error": "In our tests on over 100 crystals, our DFT code's and VASP's mean charges of an element differed by 0.01 e in the median, and by about 0.3 e at most, in perchlorates, where our DFT code's match a calculation with all the electrons."}, "notes": ["A Bader charge is not an oxidation state: in a salt it's usually smaller, and in an alloy it also counts how the atoms share the space.", "Our own script averages the atoms' charges, and gives any maximum of the density on a bond between two like atoms of a non-metal or metalloid to those atoms.", "Electrons between the atoms, as in an electride, count as an atom's unless the density has a maximum there."], "caution": "The crystal's structure or ground state is in some doubt; see the notes after the results.", "structure": {"cell": {"a": 4.092, "c": 8.532}, "sites": [["Mg", "2a", 0, 0, 0], ["Ga", "2b", 0, 0, 0.5], ["Ga", "4d", 0, 0.5, 0.25]], "relaxed_in": "r²SCAN", "starting_structure": "a calculated one from the Alexandria database"}, "values": {"mean_charges_e": {"Mg": 1.57, "Ga": -0.52}, "mean_basin_volumes_Å3": {"Mg": 6.3, "Ga": 21.7}}, "ground_state": {"method": "r²SCAN", "program": "our DFT code", "energy_above_hull_meV_per_atom": 90, "magnetic_order": "none"}, "notes_on_the_results": {"notes": ["The remaining notes are on the crystal's structure and ground state.", "Another structure of this formula, one from the Materials Project in space group Pm-3m, lies 11 meV per atom below the crystal."]}, "run_times": {"this_property": ["Our DFT code, r²SCAN single point with Bader charges (4 atoms, 3,200 k-points): 12 s on 4 vCPUs (AMD EPYC)."]}}